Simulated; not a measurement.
{"formula": "AuGeSe", "space_group": "Pca2_1", "property": "relaxed structure and formation energy", "method": {"name": "r²SCAN", "program": "dft", "known_error": "On compounds other than oxides and halides in our tests, it missed measured formation enthalpies by 0.06 eV per atom and volumes by 1.6% on average. Its competing phases and elements may have used any of our builds. Put on one zero, their energies agreed within 0.13 meV per atom in nine of ten, but about one magnetic run in fifty ended in another state."}, "notes": ["A learned potential took the relaxation's first steps, and DFT finished it. No distortion of lower symmetry was looked for, except any that an order of spins or orbitals brings, so the crystal may be unstable against one.", "The values with spin–orbit coupling rest on a further run, with no atom moved. All the others leave it out.", "The hull is built from a list of measured and predicted phases of these elements, in the same method. Most of those were relaxed by a learned potential and then loosely by DFT, which in a few left the potential's cell as it was.", "In our tests the cohesive energies of 22 transition metals missed by 0.4 eV per atom on average, and a compound carries its elements' errors in proportion.", "The states at the Fermi level are averaged over about 0.1 eV.", "The formation energy is relative to fcc Au, diamond Ge and trigonal Se.", "Our list of phases has no other structure of this formula, so none was compared."], "structure": {"cell": {"a": 6.286, "b": 6.363, "c": 6.332}, "sites": [["Au", "4a", 0.0108, 0.2352, 0], ["Ge", "4a", 0.1096, 0.1321, 0.383], ["Se", "4a", 0.1142, 0.6383, 0.1047]], "relaxed_in": "r²SCAN", "before_relaxation": {"source": "a calculated one from the Alexandria database", "space_group": "Pca2_1", "cell": {"a": 6.357, "b": 6.402, "c": 6.407}, "sites": [["Au", "4a", 0.0094, 0.2378, 0], ["Ge", "4a", 0.111, 0.1317, 0.3822], ["Se", "4a", 0.1146, 0.639, 0.1068]]}}, "values": {"formation_energy_eV_per_atom": -0.12, "energy_above_hull_meV_per_atom": 38, "cohesive_energy_eV_per_atom": 3.4, "band_gap_eV": 0.0, "states_at_fermi_level_per_eV_per_atom": 0.47, "unenhanced_sommerfeld_coefficient_mJ_per_K2_per_mol_of_atoms": 1.1, "density_g_per_cm3": 9.14, "volume_Å3_per_atom": 21.11, "magnetic_order": "none", "formation_energy_with_spin_orbit_eV_per_atom": -0.129, "band_gap_with_spin_orbit_eV": 0.0, "states_at_fermi_level_with_spin_orbit_per_eV_per_atom": 0.46, "dimensions_of_bonding": 3, "is_polar": true, "nearest_neighbours_Å": {"Ge–Se": 2.47, "Au–Ge": 2.57}, "neighbours": {"Au": "3 Ge (1 at 2.57, 1 at 2.58 and 1 at 2.59 Å) and 3 Se (1 at 2.70, 1 at 2.73 and 1 at 2.74 Å)", "Ge": "1 Se at 2.47 Å and 3 Au (1 at 2.57, 1 at 2.58 and 1 at 2.59 Å) [2 more Se at 3.60 to 3.67 Å]", "Se": "1 Ge at 2.47 Å and 3 Au (1 at 2.70, 1 at 2.73 and 1 at 2.74 Å)"}, "shortest_distances_of_other_pairs_Å": {"Ge–Ge": 3.56}, "lowest_mixture_of_other_formulas": [{"formula": "GeSe2", "space_group": "P2_1/c", "share_of_atoms": 0.5, "formation_energy_eV_per_atom": -0.317, "structure_is_from": "the Materials Project"}, {"formula": "Au", "share_of_atoms": 0.333}, {"formula": "Ge", "share_of_atoms": 0.167}], "energy_above_that_mixture_meV_per_atom": 38}, "notes_on_the_results": {"notes": ["Through its 3 Se, Au shares corners with 6 Au (Au–Se–Au 114 to 116°). That count leaves out Ge.", "No lower state came from starting with parallel spins."]}, "run_times": {"relaxation_and_ground_state": ["The learned potential PET-MAD, first guess at the structure, which DFT may not use (12 atoms): 13 s on 4 vCPUs (AMD EPYC).", "r²SCAN single point, 4 runs (12 atoms): from 19 s (128 k-points, light settings) to 34 s (128 k-points, spin-polarised, light settings) on 4 vCPUs (AMD EPYC), summing to 1.9 min.", "r²SCAN single point (12 atoms, 360 k-points): 17 s on 16 vCPUs (AMD EPYC).", "r²SCAN relaxation (12 atoms, 150 k-points, 6 steps): 25 s on 16 vCPUs (AMD EPYC).", "r²SCAN single point with band energies (12 atoms, 200 k-points, bands at 184 k-points): 27 s on 16 vCPUs (AMD EPYC).", "r²SCAN single point with density of states (12 atoms, 5×5×5 k-mesh, 10×10×10 k-mesh for the density of states): 24 s on 16 vCPUs (AMD EPYC).", "r²SCAN+SOC single point with density of states (12 atoms, 5×5×5 k-mesh, 10×10×10 k-mesh for the density of states): 80 s on 16 vCPUs (AMD EPYC).", "Together these used 54 vCPU-minutes."]}}